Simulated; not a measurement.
{"title": "Dissociative adsorption, on bare Pt(111): SiMe₃(NMe₂) dissociates at its bond to NMe₂", "sort": "dissociative adsorption", "process": "Steps of this sort occur in an inhibitor's adsorption for area-selective deposition. These molecules and this surface are one of many combinations that were calculated for comparison, and need not be a working process.", "equation": "SiMe₃(NMe₂) → SiMe₃* + NMe₂*", "notation": "A star marks what is bound to the surface. Me is methyl and NMe₂ is dimethylamido.", "surface": "bare Pt(111)", "molecules": ["SiMe₃(NMe₂), (dimethylamino)trimethylsilane (DMATMS)"], "series": [{"series": "on several surfaces: SiMe₃(NMe₂) dissociates at its bond to NMe₂", "what_changes": "the surface", "here": "bare Pt(111)"}, {"series": "on bare Pt(111): SiMe₃L dissociates at its bond to L", "what_changes": "the ligand L", "here": "NMe₂"}], "method": {"slab": "The slab was cut from the bulk crystal, with 4 atomic layers. The lowest 2 are held at the bulk's places. The cell has r²SCAN+rVV10's own lattice constants. For this record DFT relaxed all but the 32 held atoms of the slab's 64 (Pt₆₄), in a periodic cell of 11.10 by 11.10 Å at 120° (1.07 nm²) that is 25 Å high.", "dft": "Plane-wave PAW DFT in our DFT code, with a cutoff of 570 eV (around which the plane waves fade out), a 3×3 mesh of k-points centred on Γ, Gaussian smearing of 0.2 eV and a dipole correction. Each gas is one molecule in a box, at the same cutoff. Structures were converged on r²SCAN+rVV10's own forces, to 0.03 eV/Å unless a doubt says otherwise, by our optimiser, in which a learned potential only chooses the next point. Each energy is then a single point with a search for lower electronic states, magnetic ones included. The values in rev-vdW-DF2 and RPBE are such single points on r²SCAN+rVV10's structures, and not those methods' own minima or saddles. RPBE has no dispersion term, so can put a state that dispersion binds, as it does a large adsorbed molecule, far too high.", "search": "Paths were searched with the potential PET-MAD (PET-MAD-S 1.6, learned from r²SCAN without spin), with D3(BJ) added. From 3 choices of reacting atoms it relaxed 205 poses with the bonds half made, tried to climb from 35 of them to saddles, and drove the bonds from 20 other starts, and found 30 paths, repeats included. The choices were of these sorts: over one Pt atom; with the molecule's Si brought to a Pt atom bonded to nine Pt, and its N to a Pt atom bonded to nine Pt; with only the ligand brought to a Pt atom bonded to nine Pt. A second learned potential made 148 further searches for saddles and relaxed 200 poses of the adsorbed gas. 8 of the lowest paths were then tried in DFT. The record gives one that runs downhill from the gas if there is one, and otherwise the lowest, preferring those without side reactions. Each saddle has a negative curvature in DFT, and was followed down on both sides. A lower path, or another reaction altogether, may exist. Any barrier between the gas and the path's start wasn't searched for in DFT.", "zero_point_terms": "They are harmonic, from the vibrations of 8 atoms at and around the reacting bonds, with all the others held. Each is for r²SCAN+rVV10's own states, and needn't suit a method whose value is between others. None is given for a value whose free molecule isn't wholly among those atoms. ", "warnings": "The optimiser's points go through the program's interface for dynamics, which can warn of a trajectory's energy whenever the search jumps to an unrelated structure. A real change of electronic state at a given structure shows against its single point, and is then listed as a doubt."}, "known_errors": ["This sort of step missed our check against measurements. Against 10 barriers from the gas to the dissociation of H₂, CH₄ and NH₃ on elemental metals, derived from experiments, r²SCAN+rVV10 was off by 0.34 eV on average (55% of their mean size), and too low in 9. Of 24 differences over 0.3 eV between those cases, r²SCAN+rVV10 had the right sign in 24, and was off by 0.26 eV (35%) on average. Most of the references are for a rigid face, where ours relaxes. That of H₂ on Ru is on the way in from the gas, where ours is a later saddle. No precursor was checked.", "In 97 random steps of this kind, searched with one potential, a second search with twice the tries found a path more than 0.1 eV lower, or one with no barrier, in 16, where barriers averaged 0.9 eV. Three slower ones hadn't ended, and neither search can find a mechanism that wasn't among its routes.", "On our structures, mostly of non-metals, VASP's single points repeated 133 of r²SCAN+rVV10's barriers to 0.008 eV on average (1% of their mean size), and 159 reaction energies to 0.012 eV (1%). A finer k-mesh moved such values by under 0.01 eV on average (under 1%), and by 0.17 eV at most.", "Energies are electronic ones, extrapolated to no smearing, with no zero-point, thermal or entropy terms and no spin–orbit coupling. They hold for this slab and coverage, and the slab's size wasn't varied for this case."], "doubts": ["Some of these results are doubtful; see the notes after them."], "reacting_bonds": {"site_and_mechanism": "over one Pt atom (as the search began, since a pair that it drew together doesn't meet on the path)", "bonds_to_break": ["Si65–N79"], "pairs_that_the_search_drew_together": ["Si65–Pt60", "N79–Pt60"]}, "outcome": "One saddle was found on the path.", "values": [{"quantity": "barrier", "definition": "The energy of the saddle less that of the path's start.", "eV": {"r²SCAN+rVV10": 0.98, "rev-vdW-DF2": 0.97, "RPBE": 1.16}, "agreement": "The slab's 2 methods with dispersion span 0.01 eV, or 1% of r²SCAN+rVV10's value.", "zero_point_term_to_add_eV": {"r²SCAN+rVV10": -0.04}}, {"quantity": "saddle's energy from the gas", "definition": "The energy of the saddle less that of the reactants apart. It's negative where the saddle lies below the gas's level.", "eV": {"r²SCAN+rVV10": -0.57, "rev-vdW-DF2": -0.23, "RPBE": 1.73}, "agreement": "The slab's 2 methods with dispersion agree on the sign, and span 0.34 eV, or 60% of r²SCAN+rVV10's value. RPBE, without dispersion, has the opposite sign to r²SCAN+rVV10."}, {"quantity": "reverse barrier", "definition": "The energy of the saddle less that of the path's end.", "eV": {"r²SCAN+rVV10": 0.8, "rev-vdW-DF2": 0.75, "RPBE": 0.82}, "agreement": "The slab's 2 methods with dispersion span 0.05 eV, or 6% of r²SCAN+rVV10's value.", "zero_point_term_to_add_eV": {"r²SCAN+rVV10": 0.0}}, {"quantity": "largest rise", "definition": "Each method's own largest rise from one state to a later one, between the reactants and the products, among the states that it calculated. In r²SCAN+rVV10 it's from the path's start to the saddle.", "eV": {"r²SCAN+rVV10": 0.98, "rev-vdW-DF2": 0.97, "RPBE": 1.73}, "agreement": "The slab's 2 methods with dispersion span 0.01 eV, or 1% of r²SCAN+rVV10's value.", "zero_point_term_to_add_eV": {"r²SCAN+rVV10": -0.04}}, {"quantity": "adsorption energy", "definition": "The energy of the path's start less that of the reactants apart. It's negative where the gas binds, before it reacts. Only places near the reacting sites were searched.", "eV": {"r²SCAN+rVV10": -1.55, "rev-vdW-DF2": -1.2, "RPBE": 0.57}, "agreement": "The slab's 2 methods with dispersion agree on the sign, and span 0.35 eV, or 23% of r²SCAN+rVV10's value. RPBE, without dispersion, has the opposite sign to r²SCAN+rVV10."}, {"quantity": "reaction energy", "definition": "The energy of the path's end less that of the reactants apart. It's negative where the step releases energy. The product is the minimum in which this path ends, and may not be the lowest.", "eV": {"r²SCAN+rVV10": -1.37, "rev-vdW-DF2": -0.99, "RPBE": 0.9}, "agreement": "The slab's 2 methods with dispersion agree on the sign, and span 0.38 eV, or 28% of r²SCAN+rVV10's value. RPBE, without dispersion, has the opposite sign to r²SCAN+rVV10."}, {"quantity": "reaction energy to the lowest product found", "definition": "The same equation's energy, to the lowest product of a separate search over sites and conformers, which a learned potential proposed and DFT relaxed. No path to that product was calculated. This case's series take this value. Its route or site, before it relaxed: over one Pt atom. In it Si65 is bonded to C74, C66, C70 and Pt55; N79 is bonded to C78, C80, Pt61 and Pt60.", "eV": {"r²SCAN+rVV10": -1.86, "rev-vdW-DF2": -1.43, "RPBE": 0.48}, "agreement": "The slab's 2 methods with dispersion agree on the sign, and span 0.43 eV, or 23% of r²SCAN+rVV10's value. RPBE, without dispersion, has the opposite sign to r²SCAN+rVV10."}], "notes": ["No rate is given, since the barrier or the vibrations that were calculated don't support one."], "states": {"about": "All of these are r²SCAN+rVV10's, unless a key names another method. An atom's number is its place in the cell, and a bonded neighbour is any atom within about 1.3 times the sum of the covalent radii, which at a saddle can be a mere contact. Energies count from the surface before the step, with any arriving gas far away. An imaginary wavenumber is from DFT's curvature along a direction that the optimiser's model gave, so its size is a lower limit. Where a molecule has no bound empty level, its LUMO is a state of its box. A d band's centre is taken from 10 eV below the Fermi level to 5 eV above. The dipole is the whole cell's, and is positive where its positive end is on top.", "in_order": [{"state": "the surface before the step", "is": "a minimum", "bonded_neighbours_Å": {"Pt60": "9 Pt at 2.77 to 2.79"}, "bader_charges_e": {"Pt60": -0.05}, "work_function_eV": 5.82, "d_band_centres_from_the_fermi_level_eV": {"Pt60": -2.43}, "dipole_e_Å": 0.0}, {"state": "the arriving gas", "is": "a molecule of SiC₅H₁₅N", "lengths_Å": {"Si65–N79": 1.73}, "bonded_neighbours_Å": {"Si65": "N79 1.73, C66 1.87, C70 1.87, C74 1.88", "N79": "C78 1.45, C80 1.45, Si65 1.73"}, "bader_charges_e": {"Si65": 3.02, "N79": -1.51}, "homo_lumo_gap_eV": {"r²SCAN+rVV10": 4.76}}, {"state": "the path's start", "is": "a minimum", "energy_eV": -1.55, "lengths_Å": {"Si65–N79": 1.85, "Si65–Pt60": 3.49, "N79–Pt60": 2.24}, "bonded_neighbours_Å": {"Pt60": "N79 2.24, 9 Pt at 2.80 to 2.95", "Si65": "N79 1.85, C74 1.85, C70 1.85, C66 1.88", "N79": "C78 1.49, C80 1.49, Si65 1.85, Pt60 2.24"}, "bader_charges_e": {"Pt60": 0.11, "Si65": 2.97, "N79": -1.31, "sum over the atoms from the gas": 0.26}, "work_function_eV": 4.21, "dipole_e_Å": 0.95}, {"state": "the saddle", "is": "a saddle", "energy_eV": -0.57, "lengths_Å": {"Si65–N79": 2.23, "Si65–Pt60": 3.47, "N79–Pt60": 2.07}, "imaginary_wavenumber_per_cm": 88, "bonded_neighbours_Å": {"Pt60": "N79 2.07, 9 Pt at 2.72 to 2.90", "Si65": "C74 1.89, C66 1.90, C70 1.95, N79 2.23, Pt55 2.52", "N79": "C80 1.47, C78 1.47, Pt60 2.07, Si65 2.23"}, "bader_charges_e": {"Pt60": 0.2, "Si65": 2.66, "N79": -1.05, "sum over the atoms from the gas": 0.35}, "work_function_eV": 4.73, "dipole_e_Å": 0.64, "other_bonds_since_the_reactants": "Pt55–Si65 formed"}, {"state": "the path's end", "is": "a minimum", "energy_eV": -1.37, "lengths_Å": {"Si65–N79": 3.74, "Si65–Pt60": 4.11, "N79–Pt60": 2.01}, "bonded_neighbours_Å": {"Pt60": "N79 2.01, 9 Pt at 2.81 to 2.92", "Si65": "C74 1.88, C66 1.88, C70 1.89, Pt55 2.36", "N79": "C78 1.42, C80 1.44, Pt60 2.01"}, "bader_charges_e": {"Pt60": 0.21, "Si65": 2.76, "N79": -0.95, "sum over the atoms from the gas": 0.55}, "work_function_eV": 4.69, "dipole_e_Å": 0.66, "other_bonds_since_the_reactants": "Pt55–Si65 formed"}]}, "structures": {"about": "Positions in Å of the reacting groups and the atoms that hold them, with the vacuum along +z. The slab is periodic in its plane, so two bonded atoms may be printed a cell apart. The minima and saddles are r²SCAN+rVV10's.", "the path's start": "Pt55 5.54 1.57 12.78; Pt60 6.94 3.98 13.03; Si65 6.88 2.68 16.27; C66 6.78 3.21 18.07; H67 5.83 3.68 18.32; H68 6.85 2.30 18.67; H69 7.59 3.87 18.39; C70 5.34 1.70 15.93; H71 5.15 1.07 16.80; H72 5.45 1.03 15.07; H73 4.45 2.31 15.76; C74 8.43 1.69 16.07; H75 8.55 1.27 15.05; H76 8.38 0.83 16.75; H77 9.34 2.25 16.30; C78 5.81 5.08 15.65; N79 6.96 4.22 15.26; C80 8.19 4.96 15.64; H81 4.86 4.59 15.42; H82 5.85 6.03 15.09; H83 5.86 5.31 16.72; H84 8.21 5.93 15.13; H85 9.08 4.40 15.33; H86 8.21 5.14 16.72", "the saddle": "Pt55 5.58 1.66 13.05; Pt60 6.95 4.01 12.97; Si65 6.01 1.85 15.53; C66 5.27 2.63 17.10; H67 4.32 3.13 16.92; H68 5.07 1.80 17.79; H69 5.94 3.33 17.61; C70 4.83 0.30 15.64; H71 5.00 -0.08 16.66; H72 5.06 -0.52 14.95; H73 3.78 0.57 15.55; C74 7.70 1.11 15.94; H75 8.50 1.37 15.24; H76 7.61 0.03 15.91; H77 8.02 1.41 16.94; C78 5.85 4.95 15.49; N79 6.77 3.89 15.03; C80 8.06 4.14 15.68; H81 4.82 4.72 15.19; H82 6.14 5.92 15.07; H83 5.89 5.03 16.58; H84 8.39 5.18 15.50; H85 8.83 3.47 15.30; H86 7.95 3.99 16.76", "the path's end": "Pt55 5.53 1.55 13.04; Pt60 6.92 4.04 13.00; Si65 5.46 0.99 15.33; C66 4.25 2.13 16.21; H67 3.27 2.13 15.72; H68 4.12 1.76 17.23; H69 4.61 3.15 16.26; C70 4.89 -0.75 15.79; H71 4.87 -0.79 16.88; H72 5.57 -1.53 15.44; H73 3.88 -0.99 15.43; C74 7.18 1.16 16.06; H75 7.63 2.13 15.82; H76 7.84 0.37 15.69; H77 7.12 1.07 17.15; C78 5.84 5.27 15.38; N79 6.90 4.43 14.97; C80 8.16 4.82 15.55; H81 4.85 4.84 15.19; H82 5.84 6.27 14.78; H83 5.94 5.58 16.43; H84 8.49 5.82 15.19; H85 8.94 4.10 15.30; H86 8.05 4.87 16.64"}, "notes_on_the_results": {"doubts": ["The program warned of the electronic state or energy of the lowest product (unconfirmed nonmagnetic state).", "The program warned of the electronic state or energy of the surface before the step (unconfirmed nonmagnetic state).", "The program warned of the electronic state or energy of the path's start (unconfirmed nonmagnetic state).", "The program warned of the electronic state or energy of the saddle (unconfirmed nonmagnetic state).", "The program warned of the electronic state or energy of the path's end (unconfirmed nonmagnetic state)."]}, "run_times": ["search for the step's paths with the learned potential PET-MAD and D3(BJ) (86 atoms): 3,733 s on 16 vCPUs (AMD EPYC).", "first guesses at the step's saddles with the learned potential PET-MAD and D3(BJ) (86 atoms): 200 s on 16 vCPUs (Intel Xeon).", "searches for saddles and their ends with a learned potential, and not DFT, 3 runs (86 atoms): 13 to 232 s each on one shared H100.", "turning groups about their bonds, with no energies: 3 s on 4 vCPUs (AMD EPYC).", "relaxations with a learned potential, and not DFT, 2 runs (86 atoms): 20 to 35 s each on one shared H100.", "checks of the proposed structures with the learned potential PET-MAD and D3(BJ), 2 runs (86 atoms): 25 to 103 s each on 8 vCPUs (AMD EPYC).", "r²SCAN+rVV10 relaxation in our DFT code, with the learned potential PET-MAD choosing the steps, 7 runs (64 to 86 atoms): 84 to 418 s each on 16 vCPUs (AMD EPYC, Intel Xeon).", "r²SCAN+rVV10 single point in our DFT code, with a search for lower electronic states, 10 runs (64 to 86 atoms): 1,506 to 2,699 s each on 16 vCPUs (AMD EPYC).", "r²SCAN+rVV10 relaxation of a molecule in our DFT code, with the learned potential PET-MAD choosing the steps (22 atoms): 69 s on 8 vCPUs (AMD EPYC).", "r²SCAN+rVV10 single point of a molecule in our DFT code, with a search for lower electronic states (22 atoms): 54 s on 8 vCPUs (Intel Xeon).", "r²SCAN+rVV10 search for saddles and their ends in our DFT code, with the learned potential PET-MAD choosing the steps (86 atoms): 4,898 s on 16 vCPUs (AMD EPYC).", "search for the lowest product with the learned potential PET-MAD and D3(BJ) (86 atoms): 558 s on 16 vCPUs (AMD EPYC).", "rev-vdW-DF2 single point in our DFT code, with a search for lower electronic states, 2 runs (64 to 86 atoms): 333 to 496 s each on 16 vCPUs (AMD EPYC).", "RPBE single point in our DFT code, with a search for lower electronic states, 2 runs (64 to 86 atoms): 292 to 1,565 s each on 16 vCPUs (AMD EPYC, Intel Xeon).", "rev-vdW-DF2 single point of a molecule in our DFT code, with a search for lower electronic states (22 atoms): 45 s on 8 vCPUs (AMD EPYC).", "RPBE single point of a molecule in our DFT code, with a search for lower electronic states (22 atoms): 28 s on 8 vCPUs (AMD EPYC).", "rev-vdW-DF2 single points on 3 structures in our DFT code, with a search for lower electronic states (86 atoms): 1,563 s on 16 vCPUs (AMD EPYC).", "RPBE single points on 3 structures in our DFT code, with a search for lower electronic states (86 atoms): 2,145 s on 16 vCPUs (AMD EPYC).", "r²SCAN+rVV10 force constants by finite differences in our DFT code, 4 runs (64 to 86 atoms): 145 to 2,728 s each on 16 vCPUs (AMD EPYC, Intel Xeon).", "r²SCAN+rVV10 force constants by finite differences in our DFT code (22 atoms): 505 s on 8 vCPUs (AMD EPYC)."]}